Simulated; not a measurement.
{"material": "amorphous Si₄₄B₄₀Al₁₆ oxynitride with 27% N", "family": "silicate glasses and oxynitrides", "design": {"base": "Si", "second": "Al", "second_percent": 16, "third": "B", "third_percent": 40, "fourth": null, "fourth_percent": 0, "nitrogen": 27}, "nominal_atomic_percent": {"Al": 6.36, "B": 15.9, "N": 16.27, "O": 43.98, "Si": 17.49}, "method": "One cell of this glass, which learned potentials quenched from the melt and DFT then relaxed. One cell's values scatter about the glass's. Springs kept the hot anions from pairing. So fast a quench leaves more disorder than a real glass has, and the composition may really crystallise or unmix. VASP then calculated the cells in r²SCAN+rVV10 at one k-point, without spin. A cell counts as relaxed if no force is over 0.15 eV/Å. A learned potential proposes how the ions follow a strain or a field, and directions in which it slides are pinned. That can leave one cell's modulus a fifth too high. The moduli are Voigt's averages, an upper bound. Neighbours are counted within 1.32 times the cation's usual distance to its three nearest anions, and their means are over the cations. The mean bond length averages each kind of bond's median. The formation energy is from the elements' crystals and molecules, whose runs had their own cutoff and k-meshes, with no correction. The electrons' responses are plain r²SCAN's. The spectrum is of independent electrons on a finer mesh, with the empty bands raised by HSE06's shift. Tauc's line is fitted where α is 30,000 to 200,000 per cm, and no gap is given where it ends well below the cells' lowest transitions. The index is at 633 nm, from ε∞ in a finite field, with that spectrum's dispersion.", "check_against_measurements": {"summary": "Against measurements on dense films and bulk glasses of oxides and oxynitrides, this method's mean error, and its root-mean-square error in a change, were: density 1% low and 5% (45 cases); Young's modulus 18% low and 21% (29 cases); index 1% high and 3% (34 cases); dielectric constant κ 3% low and 37% (76 cases); Tauc gap 13% low and 23% (31 cases, and 1 with no value). Over amorphous materials of all sorts, they were 1% high and 2% for 50 bond lengths, and 1% high and 13% for 53 coordination numbers. No formation energy or thermal conductivity was compared.", "properties": {"density": {"bar": "met", "least_change_taken_as_resolved": "12%"}, "Young's modulus": {"bar": "missed, with an error in a change of 21% (23% among films), against a bar of 11% and 64% for predicting no change", "least_change_taken_as_resolved": "26%"}, "refractive index": {"bar": "missed, with an error in a change of 4.1% among films, against a bar of 3.5% and 19% for predicting no change", "least_change_taken_as_resolved": "7%"}, "dielectric constant κ": {"bar": "missed, with an error in a change of 37% (45% among films), against a bar of 15% and 90% for predicting no change", "least_change_taken_as_resolved": "57%"}, "Tauc gap": {"bar": "missed, with an error in a change of 23%, against a bar of 9% and 39% for predicting no change", "least_change_taken_as_resolved": "26%"}, "mean bond length": {"bar": "missed, with an error in a change of 2.7% among films, against a bar of 2% and 22% for predicting no change", "least_change_taken_as_resolved": "4%"}, "mean coordination number": {"bar": "missed, with an error in a change of 13% (15% among films), against a bar of 10% and 69% for predicting no change", "least_change_taken_as_resolved": "17%"}}}, "caution": "Some of these results are doubtful; see the notes after them.", "atoms_in_the_cell": {"Al": 6, "B": 16, "N": 16, "O": 45, "Si": 18}, "density_g_per_cm3": 2.376, "youngs_modulus_gpa": 84.814, "mean_coordination": 3.575, "mean_bond_length_angstrom": 1.598, "formation_energy_ev_per_atom": -2.286, "static_dielectric_constant": 4.97, "refractive_index": 1.625, "tauc_gap_ev": 6.3, "bulk_modulus_gpa": 56.851, "shear_modulus_gpa": 33.889, "electronic_dielectric_constant": 2.595, "hse06_gap_between_levels_at_gamma_ev": 5.415, "failures": [], "structure_from_the_learned_potential": {"cubic_cell_side_angstrom": 10.747, "positions_angstrom": {"Al": [[0.361, 2.839, 4.18], [3.634, 5.737, 0.84], [5.862, 0.588, 10.181], [4.211, 4.961, 8.336], [5.275, 9.865, 1.856], [1.744, 7.87, 5.695]], "B": [[0.712, 7.239, 3.103], [3.349, 0.131, 3.157], [4.625, 10.127, 8.171], [0.508, 4.557, 9.17], [3.577, 1.33, 1.096], [4.317, 3.794, 5.868], [4.634, 7.789, 5.049], [10.564, 6.918, 1.49], [5.963, 4.584, 1.457], [5.972, 9.574, 6.103], [7.207, 7.757, 4.917], [10.224, 5.176, 5.123], [7.024, 2.654, 0.176], [3.294, 1.817, 4.724], [10.486, 1.461, 1.927], [5.823, 2.94, 4.842]], "N": [[10.201, 6.444, 2.799], [6.41, 3.467, 0.961], [1.147, 8.479, 9.743], [3.535, 8.068, 5.909], [1.102, 3.374, 9.732], [7.294, 6.786, 3.82], [7.434, 1.647, 10.165], [9.014, 4.59, 4.397], [4.406, 2.718, 4.908], [3.402, 9.401, 8.423], [0.607, 4.345, 5.32], [0.913, 7.799, 1.747], [5.247, 5.634, 1.83], [3.321, 4.203, 6.76], [7.008, 2.356, 4.419], [5.954, 8.375, 5.268]], "O": [[1.842, 7.266, 7.49], [10.581, 0.236, 2.564], [2.503, 9.895, 0.329], [6.047, 0.267, 2.932], [9.914, 1.551, 8.894], [10.14, 4.495, 8.348], [3.018, 1.215, 2.328], [1.143, 2.515, 7.305], [0.301, 8.796, 6.178], [3.117, 2.211, 0.179], [4.705, 0.631, 0.774], [10.023, 8.773, 3.901], [10.153, 6.488, 5.519], [1.132, 5.752, 9.387], [8.389, 0.007, 4.0], [8.188, 5.38, 9.725], [3.333, 0.494, 4.498], [9.798, 1.531, 0.732], [10.013, 6.584, 0.303], [7.727, 7.685, 10.708], [6.344, 0.052, 5.636], [4.324, 6.682, 8.241], [0.263, 2.566, 2.483], [7.962, 3.225, 6.654], [1.538, 7.227, 4.121], [5.518, 9.422, 7.38], [8.056, 5.522, 1.687], [7.847, 5.657, 7.221], [3.719, 9.69, 2.723], [5.809, 4.226, 8.233], [4.976, 0.553, 8.729], [8.262, 8.227, 5.694], [5.771, 4.199, 5.717], [8.624, 9.329, 1.786], [5.858, 8.238, 2.043], [1.555, 0.601, 9.062], [3.267, 7.36, 0.521], [2.377, 4.591, 1.302], [3.651, 4.631, 9.999], [4.554, 6.89, 4.008], [9.897, 7.069, 8.289], [9.737, 2.091, 4.964], [2.059, 2.43, 4.973], [8.847, 10.134, 10.079], [6.448, 9.89, 0.257]], "Si": [[8.486, 3.06, 5.086], [2.461, 3.66, 10.74], [8.425, 6.276, 0.287], [1.988, 8.327, 0.563], [3.499, 7.878, 7.583], [6.883, 4.346, 7.081], [9.02, 5.696, 8.345], [9.841, 8.11, 5.387], [0.738, 1.963, 8.768], [9.052, 1.003, 10.144], [8.648, 5.843, 3.234], [5.764, 6.931, 2.911], [7.926, 9.232, 0.346], [9.409, 9.977, 3.041], [0.729, 7.214, 8.737], [1.774, 3.565, 6.249], [2.125, 9.892, 9.46], [6.91, 0.594, 4.194]]}}, "structure_relaxed_by_dft": {"cubic_cell_side_angstrom": 10.765, "positions_angstrom": {"Al": [[0.362, 2.821, 4.22], [3.661, 5.748, 0.839], [5.888, 0.595, 10.209], [4.216, 4.983, 8.351], [5.293, 9.889, 1.861], [1.746, 7.908, 5.695]], "B": [[0.709, 7.239, 3.1], [3.359, 0.126, 3.171], [4.626, 10.141, 8.194], [0.51, 4.564, 9.188], [3.591, 1.334, 1.101], [4.32, 3.821, 5.877], [4.64, 7.804, 5.048], [10.593, 6.89, 1.48], [6.04, 4.626, 1.449], [5.979, 9.579, 6.108], [7.211, 7.769, 4.928], [10.224, 5.17, 5.135], [7.069, 2.68, 0.191], [3.3, 1.829, 4.739], [10.501, 1.46, 1.94], [5.828, 2.941, 4.852]], "N": [[10.212, 6.44, 2.793], [6.437, 3.463, 0.998], [1.142, 8.486, 9.757], [3.539, 8.09, 5.906], [1.107, 3.383, 9.762], [7.302, 6.795, 3.828], [7.45, 1.66, 10.183], [9.016, 4.582, 4.401], [4.412, 2.733, 4.924], [3.394, 9.422, 8.44], [0.59, 4.344, 5.346], [0.915, 7.785, 1.74], [5.277, 5.656, 1.813], [3.329, 4.225, 6.773], [7.013, 2.357, 4.426], [5.96, 8.386, 5.271]], "O": [[1.839, 7.308, 7.484], [10.6, 0.222, 2.562], [2.489, 9.909, 0.335], [6.05, 0.27, 2.947], [9.938, 1.562, 8.916], [10.145, 4.496, 8.382], [3.033, 1.213, 2.337], [1.161, 2.531, 7.332], [0.289, 8.809, 6.181], [3.13, 2.225, 0.193], [4.719, 0.63, 0.775], [10.014, 8.776, 3.9], [10.134, 6.493, 5.506], [1.155, 5.759, 9.364], [8.407, 0.028, 3.999], [8.182, 5.399, 9.732], [3.344, 0.503, 4.51], [9.812, 1.541, 0.742], [10.048, 6.535, 0.294], [7.782, 7.707, 10.731], [6.363, 0.044, 5.649], [4.325, 6.702, 8.241], [0.264, 2.557, 2.517], [7.964, 3.219, 6.669], [1.517, 7.257, 4.135], [5.493, 9.425, 7.378], [8.05, 5.532, 1.687], [7.861, 5.657, 7.221], [3.733, 9.703, 2.729], [5.811, 4.236, 8.241], [5.001, 0.538, 8.758], [8.268, 8.246, 5.706], [5.789, 4.218, 5.726], [8.628, 9.359, 1.797], [5.875, 8.267, 2.05], [1.563, 0.607, 9.085], [3.271, 7.365, 0.498], [2.391, 4.613, 1.306], [3.66, 4.642, 10.012], [4.563, 6.903, 4.002], [9.918, 7.068, 8.292], [9.75, 2.086, 4.996], [2.062, 2.444, 4.988], [8.868, 10.163, 10.098], [6.467, 9.91, 0.263]], "Si": [[8.492, 3.054, 5.096], [2.47, 3.673, 0.0], [8.448, 6.279, 0.282], [1.989, 8.329, 0.56], [3.508, 7.906, 7.581], [6.891, 4.347, 7.09], [9.028, 5.699, 8.354], [9.846, 8.118, 5.392], [0.745, 1.974, 8.793], [9.064, 1.021, 10.166], [8.657, 5.85, 3.246], [5.778, 6.945, 2.902], [7.951, 9.257, 0.348], [9.42, 9.995, 3.05], [0.734, 7.225, 8.738], [1.775, 3.586, 6.268], [2.115, 9.906, 9.482], [6.923, 0.6, 4.207]]}}, "notes_on_the_results": {"known_limit": "Over the 6 cells of amorphous Si₄₄B₄₀Al₁₆ oxynitride with 27% N, 10 of the 96 B atoms have only two neighbours. The learned potential's fast quench often leaves such atoms, so boron's coordination here, and the properties that depend on it, needn't be a real glass's."}, "run_times": ["melt and quench on the learned potential PET-MAD-S 1.6 (with VASP's single points, to correct its pressure), 6 runs (98 to 103 atoms): 3,777 to 5,904 s each on 4 vCPUs (AMD EPYC, Intel Xeon).", "r²SCAN+rVV10 relaxation in VASP, 6 runs (98 to 103 atoms): 262 to 582 s each on 16 vCPUs (AMD EPYC, Intel Xeon).", "r²SCAN response to a field in VASP, 4 runs (98 to 103 atoms): 622 to 1,195 s each on 16 vCPUs (AMD EPYC, Intel Xeon).", "r²SCAN+rVV10 force constants in VASP, 4 runs (98 to 103 atoms): 373 to 607 s each on 16 vCPUs (AMD EPYC, Intel Xeon).", "r²SCAN+rVV10 elastic constants in VASP, 6 runs (98 to 103 atoms): 545 to 752 s each on 16 vCPUs (AMD EPYC, Intel Xeon).", "HSE06 levels in VASP, 4 runs (98 to 103 atoms): 91 to 132 s each on 16 vCPUs (AMD EPYC, Intel Xeon).", "r²SCAN optical spectrum in VASP, 4 runs (98 to 103 atoms): 408 to 535 s each on 16 vCPUs (AMD EPYC).", "r²SCAN response to a field in VASP (again, by damped steps, as the Born charges had missed their sum rule) (103 atoms): 820 s on 16 vCPUs (Intel Xeon)."]}